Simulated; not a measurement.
{"formula": "KBaNbS4", "space_group": "Pnma", "property": "electric field gradients and quadrupole couplings", "method": {"name": "r²SCAN+rVV10", "program": "dft", "known_error": "In our tests on 74 crystals, 83 quadrupole couplings of various elements lay typically 10% from the measured ones, and within 25% four times in five, though small ones can be far off."}, "notes": ["The gradients are for atoms at rest. Vzz is the tensor's principal value of largest size. A coupling is the size of eQVzz/h, for the isotope's tabulated quadrupole moment Q (Stone, IAEA, INDC(NDS)-0833, 2021). A site's number counts its element's sites in the structure's order.", "The remaining notes are on the crystal's structure and ground state.", "The gap in r²SCAN+rVV10 is typically 20 to 30% too narrow, by our tests."], "caution": "Some of these results are doubtful; see the notes after them.", "structure": {"cell": {"a": 9.184, "b": 6.949, "c": 12.521}, "sites": [["K", "4c", 0.136, 0.25, 0.0823], ["Ba", "4c", 0.4749, 0.25, 0.8253], ["Nb", "4c", 0.2326, 0.25, 0.4239], ["S", "4c", 0.305, 0.25, 0.5976], ["S", "4c", 0.4849, 0.25, 0.0875], ["S", "8d", 0.1732, 0.0109, 0.8426]], "relaxed_in": "r²SCAN+rVV10", "starting_structure": "a calculated one from the Materials Project"}, "values": {"sites": {"K": {"Vzz_1e21_V_per_m2": 0.72, "asymmetry": 0.44, "isotope": "39K", "quadrupole_coupling_size_MHz": 1.04, "highest_NQR_line_MHz": 0.538}, "Ba": {"Vzz_1e21_V_per_m2": 7.43, "asymmetry": 0.96, "isotope": "137Ba", "quadrupole_coupling_size_MHz": 42.4, "highest_NQR_line_MHz": 24.3}, "Nb": {"Vzz_1e21_V_per_m2": -1.64, "asymmetry": 0.9, "Vzz_axis": "at 55° to its shortest bond (to S)", "isotope": "93Nb", "quadrupole_coupling_size_MHz": 12.7, "highest_NQR_line_MHz": 1.96}, "S1": {"Vzz_1e21_V_per_m2": 0.93, "asymmetry": 0.26, "isotope": "33S", "quadrupole_coupling_size_MHz": 1.56, "highest_NQR_line_MHz": 0.789}, "S2": {"Vzz_1e21_V_per_m2": -1.26, "asymmetry": 0.32, "isotope": "33S", "quadrupole_coupling_size_MHz": 2.11, "highest_NQR_line_MHz": 1.07}, "S3": {"Vzz_1e21_V_per_m2": -1.03, "asymmetry": 0.74, "isotope": "33S", "quadrupole_coupling_size_MHz": 1.72, "highest_NQR_line_MHz": 0.935}}}, "ground_state": {"method": "r²SCAN+rVV10", "program": "dft", "energy_above_hull_meV_per_atom": 0, "magnetic_order": "none"}, "notes_on_the_results": {"notes": ["By Löwdin's projections, Nb's d orbitals hold 3.90 electrons, and dxy + dx²−y² − (dxz + dyz)/2 − dz² is −0.02, with z along the axis of Vzz. These counts move charge from anions to cations, so they compare only between sites with like neighbours, and to about 0.03 electron. A positive imbalance makes Vzz more positive, but uneven p orbitals, which aren't counted, often outweigh it.", "Where the asymmetry is near 1, Vzz's sign and axis say little."]}, "run_times": {"this_property": ["r²SCAN+rVV10 single point with electric field gradients (28 atoms, 48 k-points): 19 s on 16 vCPUs (AMD EPYC).", "r²SCAN+rVV10 single point (28 atoms, 48 k-points): 51 s on 16 vCPUs (Intel Xeon).", "Together these used 19 vCPU-minutes."]}}